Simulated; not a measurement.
{"series": "one dangling bond's passivants (at H118, a dangling bond on Ga, backed by three As) in a stack of Al₂O₃ on In₀.₅Ga₀.₅As(110), by the passivant", "what_changes": "the passivant", "about": "These values are gathered from the members' own records, and the series may have further members that aren't given here. A pair of members is compared in the methods that have both. The methods disagree on it if two put it in opposite orders, each by more than any stated margin, and it's otherwise too close to tell if one is within that margin. Signs are counted likewise. A percentage is null where the mean size is within the margin. Agreement between methods doesn't show that they're right.", "quantities": [{"quantity": "the binding energy against the free atoms or radicals, in eV, with the Fermi level at mid-gap in In₀.₅Ga₀.₅As", "methods_and_checks": ["Plane-wave PAW DFT, with waves that fade out about a cutoff of 510 eV and end at 561, the one k-point (¼, ¼, ¼) and 0.01 eV of Gaussian smearing. The meta-GGA r²SCAN and the screened hybrid HSE06 each relaxed all the atoms, at a fixed lattice. The learned potential PET-MAD proposed the forms. Each defect is in its lowest held charge, and a group such as OH is whole unless a note says otherwise. A layer's band edges are calculated apart, in the same functional on a k-mesh, and lined up by the potential at its inner atoms. They are the bulk material's, and lack a thin layer's confinement, though a monolayer's are those of the lone sheet. A crystal's have r²SCAN's shift from spin–orbit coupling, which nothing else has, and a glass's lie in the tails of its bands. Against 10 measured activation energies of H₂'s reaction with dangling bonds and of the H's loss, with zero-point terms, HSE06 was 0.35 eV off on average (16% of their size). That missed our marks, but beat predicting no change between like cases. The others' mean misses were: HISS 0.36 eV (17%), r²SCAN 0.39 eV (18%). At the Si and Ge of a channel, its barriers counted from H₂ in the gas were on average 0.33 eV too low (21%), and its energies to free an H atom 0.48 eV too high (18%). Some of the measured barriers count from H₂ dissolved in the oxide, which could move that first error by 0.1 eV (6%) either way. Those are all in Si, SiGe, SiC or SiO₂, and no other material's, passivant's or step's energy was checked. r²SCAN's anharmonic X–H stretches were on average 2.6% from 12 measured ones, some of them on free surfaces. That failed our check, as it did no better between like cases than predicting no change. Against 10 measured levels of dangling bonds at Si and SiC under SiO₂, HSE06 was 0.58 eV off on average (28% of the gap). That failed our check, as it did no better between like cases than predicting no change. On Si its +1/0 levels were on average 0.31 eV too low (28%), and its 0/−1 levels 0.13 eV too high (12%). On SiC those of a C adatom over a second-layer C, which may not be the measured centre, were 2.01 eV too high (62%). Against 46 measured levels of main-group defects in bulk crystals, placed in the middle of such stacks' channels, HSE06 gave a value for 43, and was 0.13 eV off on average (7% of the gap). That missed our marks, but beat predicting no change between like cases. Against 24 measured levels of transition metals placed likewise, HSE06 was 0.18 eV off on average (13% of the gap). That passed our check. Against 9 measured levels in insulators, which are less surely assigned, HSE06 gave a value for 7, and was 0.54 eV off on average (8% of the insulator's calculated gap), mostly too low. That missed our marks, but beat predicting no change between like cases. Against 36 measured valence offsets at insulators, HSE06 was 0.73 eV off on average (36% of their size), mostly too low. That missed our marks, but beat predicting no change between like cases. HSE06's isotropic hyperfine couplings were a median of 22% from 9 measured ones. That missed our marks, but beat predicting no change between like cases. For Al₂O₃ on In₀.₅Ga₀.₅As(110), the HSE06 barrier for holes from In₀.₅Ga₀.₅As into amorphous Al₂O₃, as a mean over its interfaces, is 1.04 eV (39%) over one laboratory's measurement. For Al₂O₃ on In₀.₅Ga₀.₅As(110), the HSE06 barrier for electrons from the valence edge of In₀.₅Ga₀.₅As into amorphous Al₂O₃, as a mean over its interfaces, is 1.63 eV (48%) under the median of 2 laboratories' measurements. On Al₂O₃ on In₀.₅Ga₀.₅As(110): Its faces' As was allowed to bond to the film's metal but not to O, which sets a large dipole. Six As and two Ga atoms there are threefold. In HSE06 the film's bands, and probably its defects' levels with them, lie 1.5 eV lower against the channel than on a cation-terminated (001) face, and the barrier for electrons is 1.2 eV in place of 2.8. Measured barriers are nearer the latter."], "members": [{"member": "Cl", "note": "At mid-gap HSE06 has the charge +1 when bare, and 0 with the passivant. The stack was built round an H atom at this site, so a larger passivant may have less room than one that was there as the insulator grew. In HSE06 the passivant isn't only a cap, as it also bonds to other atoms: in charge 0, Al255. Such a charge's energies aren't those of one bond. ", "HSE06": 3.75, "HISS": 3.77, "r²SCAN": 4.07}, {"member": "F", "note": "At mid-gap HSE06 has the charge +1 when bare, and 0 with the passivant. The stack was built round an H atom at this site, so a larger passivant may have less room than one that was there as the insulator grew. With the passivant: In r²SCAN charge 0 lies 0.81 eV lower, by its relaxation alone, once the defect has moved to a site nearby, which isn't counted here.", "HSE06": 4.29, "HISS": 4.37, "r²SCAN": 4.63}, {"member": "H", "note": "At mid-gap HSE06 has the charge +1 when bare, and 0 with the passivant.", "HSE06": 2.07, "HISS": 2.11, "r²SCAN": 2.27}, {"member": "NH₂", "note": "At mid-gap HSE06 has the charge +1 when bare, and 0 with the passivant. The stack was built round an H atom at this site, so a larger passivant may have less room than one that was there as the insulator grew. In HSE06 the passivant isn't only a cap, as it also bonds to other atoms: in charge 0, Al255. Such a charge's energies aren't those of one bond. ", "HSE06": 3.41, "HISS": 3.45, "r²SCAN": 3.63}, {"member": "OH", "note": "At mid-gap HSE06 has the charge +1 when bare, and 0 with the passivant. The stack was built round an H atom at this site, so a larger passivant may have less room than one that was there as the insulator grew. In HSE06 the passivant isn't only a cap, as it also bonds to other atoms: in charge 0, Al255. Such a charge's energies aren't those of one bond. ", "HSE06": 4.27, "HISS": 4.31, "r²SCAN": 4.57}, {"member": "SH", "note": "At mid-gap HSE06 has the charge +1 when bare, and 0 with the passivant. The stack was built round an H atom at this site, so a larger passivant may have less room than one that was there as the insulator grew. ", "HSE06": 2.95, "HISS": 2.99, "r²SCAN": 3.24}], "agreement": {"margin": 0.05, "all methods": {"on_each_member's_sign": {"agree": 6, "disagree": 0}, "on_each_pair's_order": {"agree": 14, "disagree": 0, "too_close_to_tell": 1}}, "HISS against HSE06": {"on_each_member's_sign": {"agree": 6, "disagree": 0}, "on_each_pair's_order": {"agree": 14, "disagree": 0, "too_close_to_tell": 1}, "mean_difference": 0.0433, "mean_absolute_difference_as_percent_of_the_mean_size": 1.3, "mean_absolute_difference_in_changes_between_members_as_percent_of_their_mean_size": 1.9}, "r²SCAN against HSE06": {"on_each_member's_sign": {"agree": 6, "disagree": 0}, "on_each_pair's_order": {"agree": 14, "disagree": 0, "too_close_to_tell": 1}, "mean_difference": 0.278, "mean_absolute_difference_as_percent_of_the_mean_size": 8.1, "mean_absolute_difference_in_changes_between_members_as_percent_of_their_mean_size": 6.6}}}, {"quantity": "the energy that passivation takes up, in eV, with atoms exchanged with their elements and the Fermi level at mid-gap in In₀.₅Ga₀.₅As", "methods_and_checks": ["Plane-wave PAW DFT, with waves that fade out about a cutoff of 510 eV and end at 561, the one k-point (¼, ¼, ¼) and 0.01 eV of Gaussian smearing. The meta-GGA r²SCAN and the screened hybrid HSE06 each relaxed all the atoms, at a fixed lattice. The learned potential PET-MAD proposed the forms. Each defect is in its lowest held charge, and a group such as OH is whole unless a note says otherwise. A layer's band edges are calculated apart, in the same functional on a k-mesh, and lined up by the potential at its inner atoms. They are the bulk material's, and lack a thin layer's confinement, though a monolayer's are those of the lone sheet. A crystal's have r²SCAN's shift from spin–orbit coupling, which nothing else has, and a glass's lie in the tails of its bands. Against 10 measured activation energies of H₂'s reaction with dangling bonds and of the H's loss, with zero-point terms, HSE06 was 0.35 eV off on average (16% of their size). That missed our marks, but beat predicting no change between like cases. The others' mean misses were: HISS 0.36 eV (17%), r²SCAN 0.39 eV (18%). At the Si and Ge of a channel, its barriers counted from H₂ in the gas were on average 0.33 eV too low (21%), and its energies to free an H atom 0.48 eV too high (18%). Some of the measured barriers count from H₂ dissolved in the oxide, which could move that first error by 0.1 eV (6%) either way. Those are all in Si, SiGe, SiC or SiO₂, and no other material's, passivant's or step's energy was checked. r²SCAN's anharmonic X–H stretches were on average 2.6% from 12 measured ones, some of them on free surfaces. That failed our check, as it did no better between like cases than predicting no change. Against 10 measured levels of dangling bonds at Si and SiC under SiO₂, HSE06 was 0.58 eV off on average (28% of the gap). That failed our check, as it did no better between like cases than predicting no change. On Si its +1/0 levels were on average 0.31 eV too low (28%), and its 0/−1 levels 0.13 eV too high (12%). On SiC those of a C adatom over a second-layer C, which may not be the measured centre, were 2.01 eV too high (62%). Against 46 measured levels of main-group defects in bulk crystals, placed in the middle of such stacks' channels, HSE06 gave a value for 43, and was 0.13 eV off on average (7% of the gap). That missed our marks, but beat predicting no change between like cases. Against 24 measured levels of transition metals placed likewise, HSE06 was 0.18 eV off on average (13% of the gap). That passed our check. Against 9 measured levels in insulators, which are less surely assigned, HSE06 gave a value for 7, and was 0.54 eV off on average (8% of the insulator's calculated gap), mostly too low. That missed our marks, but beat predicting no change between like cases. Against 36 measured valence offsets at insulators, HSE06 was 0.73 eV off on average (36% of their size), mostly too low. That missed our marks, but beat predicting no change between like cases. HSE06's isotropic hyperfine couplings were a median of 22% from 9 measured ones. That missed our marks, but beat predicting no change between like cases. For Al₂O₃ on In₀.₅Ga₀.₅As(110), the HSE06 barrier for holes from In₀.₅Ga₀.₅As into amorphous Al₂O₃, as a mean over its interfaces, is 1.04 eV (39%) over one laboratory's measurement. For Al₂O₃ on In₀.₅Ga₀.₅As(110), the HSE06 barrier for electrons from the valence edge of In₀.₅Ga₀.₅As into amorphous Al₂O₃, as a mean over its interfaces, is 1.63 eV (48%) under the median of 2 laboratories' measurements. On Al₂O₃ on In₀.₅Ga₀.₅As(110): Its faces' As was allowed to bond to the film's metal but not to O, which sets a large dipole. Six As and two Ga atoms there are threefold. In HSE06 the film's bands, and probably its defects' levels with them, lie 1.5 eV lower against the channel than on a cation-terminated (001) face, and the barrier for electrons is 1.2 eV in place of 2.8. Measured barriers are nearer the latter."], "members": [{"member": "Cl", "note": "At mid-gap HSE06 has the charge +1 when bare, and 0 with the passivant. The stack was built round an H atom at this site, so a larger passivant may have less room than one that was there as the insulator grew. In HSE06 the passivant isn't only a cap, as it also bonds to other atoms: in charge 0, Al255. Such a charge's energies aren't those of one bond. ", "HSE06": -2.44, "HISS": -2.56, "r²SCAN": -2.78}, {"member": "F", "note": "At mid-gap HSE06 has the charge +1 when bare, and 0 with the passivant. The stack was built round an H atom at this site, so a larger passivant may have less room than one that was there as the insulator grew. With the passivant: In r²SCAN charge 0 lies 0.81 eV lower, by its relaxation alone, once the defect has moved to a site nearby, which isn't counted here.", "HSE06": -3.52, "HISS": -3.72, "r²SCAN": -3.77}, {"member": "Ge in place of the Ga", "note": "At mid-gap HSE06 has the charge +1 when bare, and 0 with the passivant.", "HSE06": 1.1, "HISS": 1.26, "r²SCAN": 0.95}, {"member": "H", "note": "At mid-gap HSE06 has the charge +1 when bare, and 0 with the passivant.", "HSE06": 0.2, "HISS": 0.15, "r²SCAN": 0.06}, {"member": "Mg in place of the Ga", "note": "At mid-gap HSE06 has the charge +1 when bare, and 0 with the passivant.", "HSE06": -0.28, "HISS": -0.38, "r²SCAN": -0.46}, {"member": "NH₂", "note": "At mid-gap HSE06 has the charge +1 when bare, and 0 with the passivant. The stack was built round an H atom at this site, so a larger passivant may have less room than one that was there as the insulator grew. In HSE06 the passivant isn't only a cap, as it also bonds to other atoms: in charge 0, Al255. Such a charge's energies aren't those of one bond. ", "HSE06": -1.93, "HISS": -2.09, "r²SCAN": -2.15}, {"member": "OH", "note": "At mid-gap HSE06 has the charge +1 when bare, and 0 with the passivant. The stack was built round an H atom at this site, so a larger passivant may have less room than one that was there as the insulator grew. In HSE06 the passivant isn't only a cap, as it also bonds to other atoms: in charge 0, Al255. Such a charge's energies aren't those of one bond. ", "HSE06": -3.88, "HISS": -4.08, "r²SCAN": -4.12}, {"member": "SH", "note": "At mid-gap HSE06 has the charge +1 when bare, and 0 with the passivant. The stack was built round an H atom at this site, so a larger passivant may have less room than one that was there as the insulator grew. ", "HSE06": -1.61, "HISS": -1.75, "r²SCAN": -1.8}, {"member": "Si in place of the Ga", "note": "At mid-gap HSE06 has the charge +1 when bare, and +1 with the passivant.", "HSE06": 1.33, "HISS": 1.42, "r²SCAN": 1.22}], "agreement": {"margin": 0.05, "all methods": {"on_each_member's_sign": {"agree": 9, "disagree": 0}, "on_each_pair's_order": {"agree": 36, "disagree": 0}}, "HISS against HSE06": {"on_each_member's_sign": {"agree": 9, "disagree": 0}, "on_each_pair's_order": {"agree": 36, "disagree": 0}, "mean_difference": -0.08, "mean_absolute_difference_as_percent_of_the_mean_size": 7.5, "mean_absolute_difference_in_changes_between_members_as_percent_of_their_mean_size": 6.2}, "r²SCAN against HSE06": {"on_each_member's_sign": {"agree": 9, "disagree": 0}, "on_each_pair's_order": {"agree": 36, "disagree": 0}, "mean_difference": -0.202, "mean_absolute_difference_as_percent_of_the_mean_size": 11.2, "mean_absolute_difference_in_changes_between_members_as_percent_of_their_mean_size": 3.5}}}, {"quantity": "the level +2/+1 with the passivant, in eV over the valence edge of In₀.₅Ga₀.₅As", "methods_and_checks": ["Plane-wave PAW DFT, with waves that fade out about a cutoff of 510 eV and end at 561, the one k-point (¼, ¼, ¼) and 0.01 eV of Gaussian smearing. The meta-GGA r²SCAN and the screened hybrid HSE06 each relaxed all the atoms, at a fixed lattice. The learned potential PET-MAD proposed the forms. Each defect is in its lowest held charge, and a group such as OH is whole unless a note says otherwise. A layer's band edges are calculated apart, in the same functional on a k-mesh, and lined up by the potential at its inner atoms. They are the bulk material's, and lack a thin layer's confinement, though a monolayer's are those of the lone sheet. A crystal's have r²SCAN's shift from spin–orbit coupling, which nothing else has, and a glass's lie in the tails of its bands. Against 10 measured activation energies of H₂'s reaction with dangling bonds and of the H's loss, with zero-point terms, HSE06 was 0.35 eV off on average (16% of their size). That missed our marks, but beat predicting no change between like cases. The others' mean misses were: HISS 0.36 eV (17%), r²SCAN 0.39 eV (18%). At the Si and Ge of a channel, its barriers counted from H₂ in the gas were on average 0.33 eV too low (21%), and its energies to free an H atom 0.48 eV too high (18%). Some of the measured barriers count from H₂ dissolved in the oxide, which could move that first error by 0.1 eV (6%) either way. Those are all in Si, SiGe, SiC or SiO₂, and no other material's, passivant's or step's energy was checked. r²SCAN's anharmonic X–H stretches were on average 2.6% from 12 measured ones, some of them on free surfaces. That failed our check, as it did no better between like cases than predicting no change. Against 10 measured levels of dangling bonds at Si and SiC under SiO₂, HSE06 was 0.58 eV off on average (28% of the gap). That failed our check, as it did no better between like cases than predicting no change. On Si its +1/0 levels were on average 0.31 eV too low (28%), and its 0/−1 levels 0.13 eV too high (12%). On SiC those of a C adatom over a second-layer C, which may not be the measured centre, were 2.01 eV too high (62%). Against 46 measured levels of main-group defects in bulk crystals, placed in the middle of such stacks' channels, HSE06 gave a value for 43, and was 0.13 eV off on average (7% of the gap). That missed our marks, but beat predicting no change between like cases. Against 24 measured levels of transition metals placed likewise, HSE06 was 0.18 eV off on average (13% of the gap). That passed our check. Against 9 measured levels in insulators, which are less surely assigned, HSE06 gave a value for 7, and was 0.54 eV off on average (8% of the insulator's calculated gap), mostly too low. That missed our marks, but beat predicting no change between like cases. Against 36 measured valence offsets at insulators, HSE06 was 0.73 eV off on average (36% of their size), mostly too low. That missed our marks, but beat predicting no change between like cases. HSE06's isotropic hyperfine couplings were a median of 22% from 9 measured ones. That missed our marks, but beat predicting no change between like cases. For Al₂O₃ on In₀.₅Ga₀.₅As(110), the HSE06 barrier for holes from In₀.₅Ga₀.₅As into amorphous Al₂O₃, as a mean over its interfaces, is 1.04 eV (39%) over one laboratory's measurement. For Al₂O₃ on In₀.₅Ga₀.₅As(110), the HSE06 barrier for electrons from the valence edge of In₀.₅Ga₀.₅As into amorphous Al₂O₃, as a mean over its interfaces, is 1.63 eV (48%) under the median of 2 laboratories' measurements. On Al₂O₃ on In₀.₅Ga₀.₅As(110): Its faces' As was allowed to bond to the film's metal but not to O, which sets a large dipole. Six As and two Ga atoms there are threefold. In HSE06 the film's bands, and probably its defects' levels with them, lie 1.5 eV lower against the channel than on a cation-terminated (001) face, and the barrier for electrons is 1.2 eV in place of 2.8. Measured barriers are nearer the latter."], "members": [{"member": "Ge in place of the Ga", "HSE06": 0.01, "HISS": 0.1, "TASK": -0.23, "r²SCAN": -0.23}, {"member": "Si in place of the Ga", "HSE06": 0.11, "HISS": 0.19, "TASK": -0.05, "r²SCAN": -0.1}], "agreement": {"margin": 0.05, "HISS against HSE06": {"on_each_member's_sign": {"agree": 1, "disagree": 0, "too_close_to_tell": 1}, "on_each_pair's_order": {"agree": 1, "disagree": 0}, "mean_difference": 0.085, "mean_absolute_difference_as_percent_of_the_mean_size": 141.7, "mean_absolute_difference_in_changes_between_members_as_percent_of_their_mean_size": 10.0}, "TASK against HSE06": {"on_each_member's_sign": {"agree": 0, "disagree": 0, "too_close_to_tell": 2}, "on_each_pair's_order": {"agree": 1, "disagree": 0}, "mean_difference": -0.2, "mean_absolute_difference_as_percent_of_the_mean_size": 333.3, "mean_absolute_difference_in_changes_between_members_as_percent_of_their_mean_size": 80.0}, "r²SCAN against HSE06": {"on_each_member's_sign": {"agree": 0, "disagree": 1, "too_close_to_tell": 1}, "on_each_pair's_order": {"agree": 1, "disagree": 0}, "mean_difference": -0.225, "mean_absolute_difference_as_percent_of_the_mean_size": 375.0, "mean_absolute_difference_in_changes_between_members_as_percent_of_their_mean_size": 30.0}}}, {"quantity": "the level +1/0 with the passivant, in eV over the valence edge of In₀.₅Ga₀.₅As", "methods_and_checks": ["Plane-wave PAW DFT, with waves that fade out about a cutoff of 510 eV and end at 561, the one k-point (¼, ¼, ¼) and 0.01 eV of Gaussian smearing. The meta-GGA r²SCAN and the screened hybrid HSE06 each relaxed all the atoms, at a fixed lattice. The learned potential PET-MAD proposed the forms. Each defect is in its lowest held charge, and a group such as OH is whole unless a note says otherwise. A layer's band edges are calculated apart, in the same functional on a k-mesh, and lined up by the potential at its inner atoms. They are the bulk material's, and lack a thin layer's confinement, though a monolayer's are those of the lone sheet. A crystal's have r²SCAN's shift from spin–orbit coupling, which nothing else has, and a glass's lie in the tails of its bands. Against 10 measured activation energies of H₂'s reaction with dangling bonds and of the H's loss, with zero-point terms, HSE06 was 0.35 eV off on average (16% of their size). That missed our marks, but beat predicting no change between like cases. The others' mean misses were: HISS 0.36 eV (17%), r²SCAN 0.39 eV (18%). At the Si and Ge of a channel, its barriers counted from H₂ in the gas were on average 0.33 eV too low (21%), and its energies to free an H atom 0.48 eV too high (18%). Some of the measured barriers count from H₂ dissolved in the oxide, which could move that first error by 0.1 eV (6%) either way. Those are all in Si, SiGe, SiC or SiO₂, and no other material's, passivant's or step's energy was checked. r²SCAN's anharmonic X–H stretches were on average 2.6% from 12 measured ones, some of them on free surfaces. That failed our check, as it did no better between like cases than predicting no change. Against 10 measured levels of dangling bonds at Si and SiC under SiO₂, HSE06 was 0.58 eV off on average (28% of the gap). That failed our check, as it did no better between like cases than predicting no change. On Si its +1/0 levels were on average 0.31 eV too low (28%), and its 0/−1 levels 0.13 eV too high (12%). On SiC those of a C adatom over a second-layer C, which may not be the measured centre, were 2.01 eV too high (62%). Against 46 measured levels of main-group defects in bulk crystals, placed in the middle of such stacks' channels, HSE06 gave a value for 43, and was 0.13 eV off on average (7% of the gap). That missed our marks, but beat predicting no change between like cases. Against 24 measured levels of transition metals placed likewise, HSE06 was 0.18 eV off on average (13% of the gap). That passed our check. Against 9 measured levels in insulators, which are less surely assigned, HSE06 gave a value for 7, and was 0.54 eV off on average (8% of the insulator's calculated gap), mostly too low. That missed our marks, but beat predicting no change between like cases. Against 36 measured valence offsets at insulators, HSE06 was 0.73 eV off on average (36% of their size), mostly too low. That missed our marks, but beat predicting no change between like cases. HSE06's isotropic hyperfine couplings were a median of 22% from 9 measured ones. That missed our marks, but beat predicting no change between like cases. For Al₂O₃ on In₀.₅Ga₀.₅As(110), the HSE06 barrier for holes from In₀.₅Ga₀.₅As into amorphous Al₂O₃, as a mean over its interfaces, is 1.04 eV (39%) over one laboratory's measurement. For Al₂O₃ on In₀.₅Ga₀.₅As(110), the HSE06 barrier for electrons from the valence edge of In₀.₅Ga₀.₅As into amorphous Al₂O₃, as a mean over its interfaces, is 1.63 eV (48%) under the median of 2 laboratories' measurements. On Al₂O₃ on In₀.₅Ga₀.₅As(110): Its faces' As was allowed to bond to the film's metal but not to O, which sets a large dipole. Six As and two Ga atoms there are threefold. In HSE06 the film's bands, and probably its defects' levels with them, lie 1.5 eV lower against the channel than on a cation-terminated (001) face, and the barrier for electrons is 1.2 eV in place of 2.8. Measured barriers are nearer the latter."], "members": [{"member": "Ge in place of the Ga", "HSE06": 0.2, "HISS": 0.4, "TASK": 0.05, "r²SCAN": -0.01}, {"member": "Si in place of the Ga", "HSE06": 0.52, "HISS": 0.76, "TASK": 0.51, "r²SCAN": 0.32}], "agreement": {"margin": 0.05, "HISS against HSE06": {"on_each_member's_sign": {"agree": 2, "disagree": 0}, "on_each_pair's_order": {"agree": 1, "disagree": 0}, "mean_difference": 0.22, "mean_absolute_difference_as_percent_of_the_mean_size": 61.1, "mean_absolute_difference_in_changes_between_members_as_percent_of_their_mean_size": 12.5}, "TASK against HSE06": {"on_each_member's_sign": {"agree": 1, "disagree": 0, "too_close_to_tell": 1}, "on_each_pair's_order": {"agree": 1, "disagree": 0}, "mean_difference": -0.08, "mean_absolute_difference_as_percent_of_the_mean_size": 22.2, "mean_absolute_difference_in_changes_between_members_as_percent_of_their_mean_size": 43.8}, "r²SCAN against HSE06": {"on_each_member's_sign": {"agree": 1, "disagree": 0, "too_close_to_tell": 1}, "on_each_pair's_order": {"agree": 1, "disagree": 0}, "mean_difference": -0.205, "mean_absolute_difference_as_percent_of_the_mean_size": 56.9, "mean_absolute_difference_in_changes_between_members_as_percent_of_their_mean_size": 3.1}}}]}